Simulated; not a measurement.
{"material": "amorphous In₆₁Sn₃₉ oxide", "family": "amorphous oxide semiconductors", "design": {"base": "In", "second": "Sn", "second_percent": 39, "third": null, "third_percent": 0, "fourth": null, "fourth_percent": 0}, "nominal_atomic_percent": {"In": 22.63, "O": 62.89, "Sn": 14.47}, "method": "One cell of this glass, which learned potentials quenched from the melt and DFT then relaxed. One cell's values scatter about the glass's. Springs kept the hot anions from pairing. So fast a quench leaves more disorder than a real glass has, and the composition may really crystallise or unmix. VASP then calculated the cells in r²SCAN+rVV10 at one k-point, without spin. A cell counts as relaxed if no force is over 0.15 eV/Å. A learned potential proposes how the ions follow a strain or a field, and directions in which it slides are pinned. That can leave one cell's modulus a fifth too high. The moduli are Voigt's averages, an upper bound. Neighbours are counted within 1.32 times the cation's usual distance to its three nearest anions, and their means are over the cations. The mean bond length averages each kind of bond's median. The formation energy is from the elements' crystals and molecules, whose runs had their own cutoff and k-meshes, with no correction. The electrons' responses are plain r²SCAN's. ε∞ is from our DFT code, by perturbation theory on a 3×3×3 mesh, with the cells as VASP had relaxed them. The ions' part of κ is VASP's, with Born charges from a finite field at one k-point. The spectrum is VASP's, of independent electrons on a 3×3×3 mesh, with the empty bands raised by HSE06's shift. Tauc's line is fitted where α is 30,000 to 200,000 per cm, and no gap is given where it ends well below the cells' lowest transitions. The index is at 633 nm, from our DFT code's ε∞, with that spectrum's dispersion.", "check_against_measurements": {"summary": "Against measurements on dense films and bulk glasses of oxides and oxynitrides, this method's mean error, and its root-mean-square error in a change, were: density 1% low and 5% (45 cases); Young's modulus 18% low and 21% (29 cases); index 1% high and 3% (34 cases); dielectric constant κ 3% low and 37% (76 cases); Tauc gap 13% low and 23% (31 cases, and 1 with no value). Over amorphous materials of all sorts, they were 1% high and 2% for 50 bond lengths, and 1% high and 13% for 53 coordination numbers. No formation energy or thermal conductivity was compared. Those cases had ε∞ from VASP's finite field at one k-point, so the index and κ with our DFT code's ε∞ haven't been compared with measurements.", "properties": {"density": {"bar": "met", "least_change_taken_as_resolved": "12%"}, "Young's modulus": {"bar": "missed, with an error in a change of 21% (23% among films), against a bar of 11% and 64% for predicting no change", "least_change_taken_as_resolved": "26%"}, "refractive index": {"bar": "missed, with an error in a change of 4.1% among films, against a bar of 3.5% and 19% for predicting no change", "least_change_taken_as_resolved": "7%"}, "dielectric constant κ": {"bar": "missed, with an error in a change of 37% (45% among films), against a bar of 15% and 90% for predicting no change", "least_change_taken_as_resolved": "57%"}, "mean bond length": {"bar": "missed, with an error in a change of 2.7% among films, against a bar of 2% and 22% for predicting no change", "least_change_taken_as_resolved": "4%"}, "mean coordination number": {"bar": "missed, with an error in a change of 13% (15% among films), against a bar of 10% and 69% for predicting no change", "least_change_taken_as_resolved": "17%"}}}, "atoms_in_the_cell": {"In": 22, "O": 61, "Sn": 14}, "density_g_per_cm3": 6.692, "youngs_modulus_gpa": 109.04, "mean_coordination": 5.611, "mean_bond_length_angstrom": 2.111, "formation_energy_ev_per_atom": -1.776, "static_dielectric_constant": 15.475, "refractive_index": 2.176, "bulk_modulus_gpa": 101.379, "shear_modulus_gpa": 41.28, "electronic_dielectric_constant": 4.402, "hse06_gap_between_levels_at_gamma_ev": 2.078, "failures": [], "structure_from_the_learned_potential": {"cubic_cell_side_angstrom": 10.875, "positions_angstrom": {"In": [[5.171, 8.089, 7.42], [2.928, 3.227, 1.787], [7.116, 6.626, 9.966], [6.702, 6.619, 4.347], [10.494, 3.319, 2.806], [5.644, 4.464, 7.338], [0.217, 0.334, 6.29], [5.975, 3.36, 4.158], [3.828, 5.091, 10.213], [1.971, 5.992, 7.485], [2.914, 4.828, 4.423], [3.041, 0.876, 4.093], [5.777, 0.521, 6.909], [1.719, 7.843, 10.807], [8.432, 2.594, 9.429], [8.232, 8.965, 6.148], [4.394, 6.919, 2.012], [7.805, 8.637, 1.478], [8.967, 0.537, 3.485], [10.207, 0.198, 0.396], [4.301, 1.851, 9.773], [2.557, 8.298, 5.1]], "O": [[4.449, 9.873, 8.094], [4.023, 1.529, 7.677], [1.278, 9.046, 9.08], [8.31, 6.653, 0.993], [9.911, 4.277, 9.207], [9.968, 9.497, 7.072], [10.371, 1.82, 9.986], [5.738, 6.352, 8.351], [1.296, 5.544, 5.504], [2.533, 6.424, 9.457], [10.111, 1.476, 2.017], [2.423, 1.23, 2.106], [9.254, 9.759, 9.864], [3.287, 5.263, 1.364], [5.56, 5.977, 0.352], [0.54, 7.949, 4.506], [6.795, 8.678, 10.554], [7.256, 10.58, 2.428], [9.623, 1.669, 7.045], [3.701, 6.753, 3.974], [0.792, 7.351, 1.854], [2.03, 9.977, 6.334], [7.975, 0.969, 0.101], [6.419, 4.95, 5.488], [0.072, 4.285, 0.805], [8.646, 7.287, 4.932], [1.077, 9.9, 1.012], [1.392, 1.162, 7.996], [10.838, 6.785, 7.418], [1.533, 3.862, 3.196], [9.049, 2.551, 4.224], [5.007, 2.767, 0.817], [7.583, 10.565, 4.971], [10.686, 10.591, 4.299], [2.886, 0.297, 10.197], [5.491, 0.249, 10.569], [6.077, 8.322, 5.453], [1.514, 3.988, 8.13], [7.011, 1.25, 8.493], [4.908, 3.746, 9.105], [9.856, 5.383, 3.07], [6.167, 8.108, 2.802], [3.617, 4.232, 6.407], [7.002, 2.66, 2.416], [8.472, 7.134, 8.417], [9.558, 9.526, 2.053], [6.923, 9.543, 7.711], [7.793, 3.989, 7.74], [3.517, 8.471, 0.852], [6.037, 5.191, 2.892], [7.632, 4.253, 10.546], [4.765, 0.021, 2.412], [10.665, 7.072, 10.248], [3.354, 7.334, 6.726], [2.473, 9.67, 3.403], [1.718, 1.848, 5.361], [4.007, 3.0, 3.753], [2.557, 3.171, 10.535], [9.505, 4.76, 5.923], [6.545, 2.31, 5.876], [4.71, 0.004, 5.122]], "Sn": [[10.425, 6.244, 4.811], [6.42, 4.272, 1.173], [7.247, 10.401, 9.568], [8.498, 2.902, 6.087], [0.491, 9.194, 2.904], [5.942, 9.867, 3.918], [10.251, 8.382, 8.709], [9.339, 5.446, 7.788], [2.553, 10.4, 8.27], [3.083, 10.424, 1.207], [0.671, 3.384, 9.905], [6.269, 1.093, 1.326], [10.238, 6.126, 1.145], [2.475, 2.627, 7.016]]}}, "structure_relaxed_by_dft": {"cubic_cell_side_angstrom": 10.862, "positions_angstrom": {"In": [[5.162, 8.086, 7.423], [2.931, 3.231, 1.78], [7.097, 6.611, 9.945], [6.681, 6.609, 4.347], [10.496, 3.301, 2.803], [5.637, 4.453, 7.327], [0.21, 0.347, 6.286], [5.973, 3.353, 4.15], [3.829, 5.083, 10.196], [1.969, 5.989, 7.479], [2.919, 4.835, 4.413], [3.022, 0.895, 4.09], [5.776, 0.524, 6.878], [1.711, 7.831, 10.805], [8.433, 2.58, 9.398], [8.219, 8.953, 6.142], [4.39, 6.91, 2.001], [7.789, 8.613, 1.473], [8.943, 0.54, 3.486], [10.185, 0.185, 0.396], [4.309, 1.841, 9.744], [2.567, 8.301, 5.096]], "O": [[4.44, 9.879, 8.076], [4.034, 1.55, 7.639], [1.268, 9.037, 9.08], [8.287, 6.622, 0.99], [9.913, 4.275, 9.195], [9.949, 9.504, 7.066], [10.365, 1.799, 9.967], [5.711, 6.337, 8.345], [1.303, 5.538, 5.498], [2.518, 6.413, 9.458], [10.092, 1.467, 2.011], [2.415, 1.24, 2.098], [9.229, 9.744, 9.844], [3.262, 5.27, 1.36], [5.555, 5.96, 0.356], [0.548, 7.933, 4.502], [6.782, 8.657, 10.535], [7.244, 10.56, 2.425], [9.6, 1.681, 7.065], [3.718, 6.756, 3.974], [0.778, 7.333, 1.859], [2.015, 9.968, 6.329], [7.964, 0.964, 0.099], [6.44, 4.937, 5.487], [0.082, 4.27, 0.798], [8.635, 7.27, 4.931], [1.075, 9.881, 1.014], [1.396, 1.175, 7.993], [10.827, 6.787, 7.414], [1.54, 3.857, 3.198], [9.053, 2.55, 4.225], [5.015, 2.771, 0.821], [7.553, 10.553, 4.969], [10.661, 10.574, 4.297], [2.888, 0.295, 10.184], [5.481, 0.237, 10.561], [6.051, 8.312, 5.443], [1.512, 3.987, 8.119], [6.984, 1.254, 8.485], [4.914, 3.738, 9.096], [9.837, 5.367, 3.063], [6.153, 8.091, 2.794], [3.622, 4.241, 6.397], [7.018, 2.645, 2.419], [8.447, 7.131, 8.388], [9.542, 9.494, 2.052], [6.911, 9.526, 7.7], [7.783, 3.993, 7.736], [3.519, 8.464, 0.847], [6.031, 5.178, 2.89], [7.647, 4.241, 10.528], [4.76, 0.027, 2.401], [10.633, 7.065, 10.238], [3.34, 7.346, 6.738], [2.476, 9.664, 3.396], [1.691, 1.861, 5.354], [4.004, 2.987, 3.755], [2.566, 3.158, 10.514], [9.519, 4.746, 5.923], [6.545, 2.3, 5.862], [4.687, 0.003, 5.106]], "Sn": [[10.417, 6.228, 4.799], [6.44, 4.266, 1.173], [7.224, 10.385, 9.553], [8.489, 2.912, 6.08], [0.487, 9.177, 2.907], [5.919, 9.847, 3.905], [10.232, 8.376, 8.695], [9.332, 5.445, 7.781], [2.539, 10.384, 8.263], [3.077, 10.414, 1.209], [0.679, 3.363, 9.888], [6.266, 1.093, 1.324], [10.218, 6.104, 1.14], [2.475, 2.635, 6.999]]}}, "run_times": ["r²SCAN response to a field in our DFT code, 4 runs (97 atoms): 27 to 28 s each on one H100."]}